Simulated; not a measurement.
{"property": "XPS core-level shifts at a defect", "host": "cubic BN", "formula": "BN", "space_group": "F-43m", "defect": "C on a site of B next to a vacancy of B", "symbol": "C_B–v_B(-2)", "charge": -2, "series": ["Core-level shifts of C in cubic BN", "Core-level shifts of the host's atoms around a guest on a site of B next to a vacancy of B in cubic BN"], "method": "Every value is calculated by DFT, and not measured, in the plane-wave PAW program VASP 6.6.1. The cell has 216 sites, on a lattice from r²SCAN in our DFT code, with one mean-value k-point, a cutoff of 410 eV and the PAW files B_GW, C and N. The start is the lowest state of this charge in an earlier search of many sites, shapes and spins, in r²SCAN and HSE06. Its relaxation is in the meta-GGA r²SCAN, as a closed shell. That state's bonds, charges and core levels are used to choose at most three atoms, within 5.5 Å of the defect. On that structure, r²SCAN, the screened hybrid HSE06 and the GGA PBEsol give each one's binding energy as the difference of two total energies (ΔSCF), without and with a whole core hole. Its electron leaves the cell, the valence electrons relax, and the atoms and the other core electrons are held. The hole has no spin, and there is no spin–orbit coupling. Such an energy holds a constant of the PAW file, so only its shift is given, from a reference in the same supercell. Our own code aligns each cell with the perfect one by its far atoms' core levels, and takes out the potential of a charged defect's images, as Kumagai and Oba's point charges (Phys. Rev. B 89, 195205) in the crystal's calculated static permittivity. Bader charges are from critic2, with the smooth valence density summed in the whole density's basins, so they can differ from all-electron ones. The warm-ups start from neutral atoms' density, which in a charged cell draws a harmless warning from VASP's mixer (BRMIX).", "definitions": "A positive shift is to a higher binding energy. It's that between two peaks of one sample, with one Fermi level, in the limit of few defects. A defect that moves the Fermi level also moves all the peaks together, which isn't counted. A charged defect's own potential is counted, with no screening by free carriers or by a nearby defect of the other sign. The initial-state part is from the Kohn–Sham core level in the ground state, and the screening part is the rest, which is negative where the electrons screen the hole better than at the reference. The final state is the one that an SCF with a closed shell reached, and there are no satellites, widths or intensities. Few atoms lie beside a dilute defect, so a shift doesn't show that its peak could be seen. A small v is a vacancy.", "lab_check": "This method missed its lab check, whose mark was a mean miss of 25%. On 36 shifts of a host's atom with one or two known bonds changed, r²SCAN's mean miss was 0.63 eV, or 56% of the measured shifts' mean size (59% in HSE06 and 52% in PBEsol). Of the 34 that were measured at 0.3 eV or more, it gave 33 the right sign and 1 almost no shift, but it gave the smaller shift of Si–H in silicon the wrong sign. All are lines of O, C, Si, Ge or As, so no metal's line was checked, and none was measured at a lone defect in a bulk crystal. They are of the same bond at a surface, at an interface or in a film, where its strain, screening and charge differ. Our shift was too large in 13 of the 14 where our defect was charged (mostly O–H), and too small in 15 of the 22 where it was neutral. On 6 shifts between two forms of a guest, mostly in heavily doped or implanted samples, r²SCAN's mean miss was 2.55 eV (89%), with every sign right. Most of that miss is from two shifts in SiO₂ between forms of opposite charge, which it made about 2.5 times too large.", "known_error": "In our tests in r²SCAN, a cell about twice as large moved 35 shifts at 16 charged defects by a mean 0.02 eV (1.5% of their mean size) and at most 0.08, and 12 shifts at 6 neutral ones by a mean 0.04 eV (6%) and at most 0.15, at a deep defect in silicon. A cutoff of 600 eV with harder PAW files for the light elements moved 20 shifts by a mean 0.01 eV (0.7%). Like atoms' core levels in the perfect cells differ by up to 0.04 eV, and mostly by under 0.01, so a shift of under 0.1 eV means little. Searching 61 defects again, with three times the random moves, found a lower state at 7 of their 183 stable charges (4%).", "lines": [{"line": "C 1s", "atom": "C1", "which": "the defect's own C", "neighbours_in_r²SCAN": "4 N at 1.39 to 1.57 Å", "Bader_charge_in_r²SCAN_e": 1.22, "against": "the line of C_N(-1) in the same crystal", "shift_eV": {"r²SCAN": 7.38, "HSE06": 7.57, "PBEsol": 7.05}, "agreement_between_methods": "The three methods agree on the sign. They span 0.52 eV, or 7% of their mean size.", "parts_in_r²SCAN_eV": {"initial_state": 7.6, "screening": -0.22}, "alignment_and_images_included_in_r²SCAN_eV": -0.54, "reference_sites_in_r²SCAN": [{"neighbours": "4 B at 1.55 Å", "Bader_charge_e": -2.47}]}, {"line": "N 1s", "atom": "N2", "which": "the N whose bonds the defect changes most, or one of several such, which is on or near a site of its own, 1.4 Å from the nearest part of the defect", "neighbours_in_r²SCAN": "1 C at 1.39 Å and 2 B at 1.51 Å", "Bader_charge_in_r²SCAN_e": -1.74, "against": "the line of N in the perfect crystal", "shift_eV": {"r²SCAN": -2.11, "HSE06": -2.2, "PBEsol": -2.12}, "agreement_between_methods": "The three methods agree on the sign. They span 0.09 eV, or 4% of their mean size.", "parts_in_r²SCAN_eV": {"initial_state": -2.27, "screening": 0.16}, "alignment_and_images_included_in_r²SCAN_eV": -1.08, "reference_sites_in_r²SCAN": [{"neighbours": "4 B at 1.56 Å", "Bader_charge_e": -2.19}]}, {"line": "N 1s", "atom": "N6", "which": "of the N at and around the defect, the one with the largest initial-state shift, which is on or near a site of its own, 1.7 Å from the nearest part of the defect", "neighbours_in_r²SCAN": "3 B at 1.46 Å", "Bader_charge_in_r²SCAN_e": -2.2, "against": "the line of N in the perfect crystal", "shift_eV": {"r²SCAN": -3.71, "HSE06": -3.82, "PBEsol": -3.69}, "agreement_between_methods": "The three methods agree on the sign. They span 0.13 eV, or 3% of their mean size.", "parts_in_r²SCAN_eV": {"initial_state": -3.92, "screening": 0.21}, "alignment_and_images_included_in_r²SCAN_eV": -1.03, "reference_sites_in_r²SCAN": [{"neighbours": "4 B at 1.56 Å", "Bader_charge_e": -2.19}]}], "structure_in_r²SCAN": {"shape": "One C lies on a 4-fold site of B, with 4 N at 1.39 to 1.57 Å. A 4-fold site of B is empty, 2.51 Å from the C.", "largest_force_eV_per_Å": 0.02, "nearest_and_most_shifted_atoms": {"columns": "atom, x, y and z (Å from the defect's middle), Bader charge (e), and initial-state shift (eV; B 1s, C 1s and N 1s) from its own site in the perfect crystal, or for one of the defect's own atoms from its reference", "rows": ["C1 -0.022 0.888 -0.888 +1.22 +7.60", "N2 -0.910 0.129 -0.129 -1.74 -2.27", "N3 0.880 0.043 -1.787 -1.78 -0.03", "N4 0.880 1.787 -0.043 -1.78 -0.03", "N5 -0.861 1.826 -1.826 -1.81 -0.04", "N6 -0.953 -1.864 1.864 -2.20 -3.92", "N7 0.997 0.087 1.869 -2.20 -3.86", "N8 0.997 -1.869 -0.087 -2.20 -3.87", "B9 -1.742 0.907 0.859 +2.20 -1.33", "B10 -1.742 -0.859 -0.907 +2.20 -1.33", "B11 1.793 0.857 0.932 +2.20 -1.56", "B12 1.793 -0.932 -0.857 +2.20 -1.56", "B13 -1.741 -0.924 2.656 +2.20 -1.80", "B14 -1.741 -2.656 0.924 +2.20 -1.80", "B15 -0.011 -2.656 2.656 +2.20 -1.82", "B16 1.790 -0.858 2.660 +2.20 -1.80", "B17 1.790 -2.660 0.858 +2.20 -1.80"]}, "references": {"C_N(-1)": "One C lies on a 4-fold site of N, with 4 B at 1.55 Å."}, "primitive_cell_Å": ["1.8049 -1.8049 0.0000", "-1.8049 0.0000 -1.8049", "1.8049 1.8049 0.0000"], "supercell_matrix": [[-3, 0, 3], [-3, 0, -3], [-3, -6, -3]], "nearest_image_Å": 10.8}, "run_times": ["r²SCAN relaxation in VASP, with core levels and a triplet's single point, 2 runs (215 to 216 atoms): 318 to 924 s each on 16 vCPUs (AMD EPYC).", "r²SCAN relaxation of the perfect cell in VASP, with core levels (216 atoms): 154 s on 16 vCPUs (AMD EPYC).", "r²SCAN single point in VASP, and its Bader charges in critic2, 3 runs (215 to 216 atoms): 117 to 168 s each on 16 vCPUs (AMD EPYC, Intel Xeon).", "r²SCAN single points without a core hole and with each, in VASP, from a semilocal warm-up, 3 runs (215 to 216 atoms): 273 to 410 s each on 16 vCPUs (AMD EPYC).", "HSE06 single point without a core hole, in VASP, from a semilocal warm-up, 3 runs (215 to 216 atoms): 381 to 555 s each on 16 vCPUs (AMD EPYC, Intel Xeon).", "HSE06 single point with a core hole, in VASP, from a semilocal warm-up, 5 runs (215 to 216 atoms): 319 to 1,692 s each on 16 vCPUs (AMD EPYC, Intel Xeon).", "PBEsol single points without a core hole and with each, in VASP, from a semilocal warm-up, 3 runs (215 to 216 atoms): 101 to 230 s each on 16 vCPUs (AMD EPYC).", "PBEsol single point without a core hole, in VASP, from a semilocal warm-up (216 atoms): 150 s on 16 vCPUs (AMD EPYC)."]}